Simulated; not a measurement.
{"formula": "BiSI", "space_group": "Pnma", "property": "phonon spectrum", "method": {"name": "harmonic phonons by finite displacements in r²SCAN+rVV10", "program": "The DFT code for the forces and phonopy 4.13 for the interpolation, with our own scripts for the force constants and sums", "known_error": "In our tests of r²SCAN on insulators without moments, the highest optical frequency at Γ, without any longitudinal shift, was typically 1.3% from the measured one (91 crystals) and the entropy at 298 K 1.2% (62), with nine in ten within about 6 and 4%, but one soft polar mode was 30% too low."}, "notes": ["The force constants are from frozen waves at 8 distinct wavevectors, on a superlattice that is at least 8 Å across.", "The LO–TO splitting is from Born charges and ε∞ found by perturbation theory with r²SCAN.", "The optical frequencies at Γ are without the shift of the longitudinal modes.", "The sums over the modes are given whether or not the crystal survives to each temperature, and leave out anharmonicity and thermal expansion.", "An instability between the calculated wavevectors could be missed, as could a weak one to a uniform strain.", "The Debye temperature is that of a Debye spectrum with the same mean frequency, and can lie far from the usual one, which rests on the sound waves.", "The dispersion's lines are in the reciprocal axes of the conventional cell, and run from Γ up to the wave that doubles the primitive cell. A point with * is interpolated, which is least sure for the lowest branches, and can make a real mode imaginary. At ζ = 0 the longitudinal modes have their shift for that direction. On a superlattice under 10 Å across, a low mode with * can be off by half or more, as one was in our test of HfVGe. Here the interpolation may well make the lowest modes too soft.", "Wavevectors q are in the reciprocal axes of the conventional cell.", "The vibrations are calculated without spin–orbit coupling, which can shift them with such heavy atoms.", "The remaining notes are on the crystal's structure and ground state.", "Without spin–orbit coupling, the gap in r²SCAN+rVV10 of a compound of Pb, Bi or Po can be far wider than the real one, as it is in PbTe and Bi₂Te₃.", "With spin–orbit coupling a gap in r²SCAN+rVV10 is usually too narrow, so it needn't be nearer the real one than the gap without."], "caution": "Some of these results are doubtful; see the notes after them.", "structure": {"cell": {"a": 8.578, "b": 4.174, "c": 10.357}, "sites": [["Bi", "4c", 0.1298, 0.25, 0.1232], ["S", "4c", 0.3409, 0.25, 0.4521], ["I", "4c", 0.5094, 0.25, 0.8287]], "relaxed_in": "r²SCAN+rVV10", "starting_structure": "a measured one from the Crystallography Open Database"}, "values": {"has_imaginary_modes": false, "highest_frequency_cm-1": 299, "optical_frequencies_at_gamma_cm-1": [27, 28, 39, 42, 44, 47, 48, 50, 58, 62, 62, 64, 68, 72, 75, 88, 95, 98, 100, 110, 122, 192, 193, 229, 230, 232, 235, 238, 241, 282, 291, 292, 294], "highest_longitudinal_frequency_at_gamma_cm-1": 299, "frequencies_at_zone_boundary_cm-1": {"q = (1/2, 0, 0)": [17, 17, 20, 20, 35, 35, 46, 46, 48, 48, 53, 53, 62, 62, 68, 68, 73, 73, 90, 90, 104, 104, 114, 114, 193, 193, 229, 229, 234, 234, 240, 240, 289, 289, 296, 296], "q = (0, 0, 1/2)": [17, 17, 22, 22, 32, 32, 46, 46, 52, 52, 59, 59, 61, 61, 66, 66, 69, 69, 87, 87, 109, 109, 119, 119, 193, 193, 229, 229, 234, 234, 244, 244, 293, 293, 293, 293], "q = (1/2, 0, 1/2)": [22, 22, 22, 22, 44, 44, 44, 44, 45, 45, 59, 59, 61, 61, 64, 64, 68, 68, 93, 93, 106, 106, 113, 113, 194, 194, 229, 229, 234, 234, 239, 239, 291, 291, 294, 294], "q = (0, 1/2, 0)": [43, 43, 46, 46, 52, 52, 55, 55, 58, 58, 61, 61, 69, 69, 74, 74, 90, 90, 93, 93, 101, 101, 108, 108, 209, 209, 215, 215, 226, 226, 226, 226, 289, 289, 292, 292], "q = (1/2, 1/2, 0)": [43, 43, 43, 43, 55, 55, 55, 55, 58, 58, 58, 58, 73, 73, 73, 73, 90, 90, 90, 90, 104, 104, 104, 104, 211, 211, 211, 211, 226, 226, 226, 226, 289, 289, 289, 289], "q = (0, 1/2, 1/2)": [43, 43, 45, 45, 53, 53, 57, 57, 58, 58, 60, 60, 77, 77, 78, 78, 84, 84, 87, 87, 100, 100, 110, 110, 212, 212, 213, 213, 225, 225, 227, 227, 290, 290, 291, 291], "q = (1/2, 1/2, 1/2)": [43, 43, 43, 43, 55, 55, 55, 55, 60, 60, 60, 60, 77, 77, 77, 77, 86, 86, 86, 86, 106, 106, 106, 106, 212, 212, 212, 212, 226, 226, 226, 226, 289, 289, 289, 289]}, "dispersion_cm-1": {"(ζ, 0, 0)": {"ζ = 0": [0, 0, 0, 28, 28, 39, 42, 44, 47, 48, 50, 58, 62, 62, 64, 72, 74, 75, 88, 95, 98, 106, 110, 122, 192, 193, 229, 230, 232, 235, 238, 244, 282, 292, 294, 299], "ζ = 1/4*": [8, 11, 20, 26, 26, 40, 41, 44, 47, 49, 51, 57, 62, 63, 64, 72, 72, 75, 89, 91, 102, 106, 111, 119, 193, 193, 229, 230, 233, 235, 237, 243, 284, 292, 295, 298], "ζ = 1/2": [17, 17, 20, 20, 35, 35, 46, 46, 48, 48, 53, 53, 62, 62, 68, 68, 73, 73, 90, 90, 104, 104, 114, 114, 193, 193, 229, 229, 234, 234, 240, 240, 289, 289, 296, 296]}, "(0, ζ, 0)": {"ζ = 0": [0, 0, 0, 27, 28, 39, 42, 44, 48, 50, 58, 62, 62, 64, 68, 72, 75, 88, 95, 98, 100, 100, 110, 122, 193, 229, 230, 232, 235, 238, 241, 248, 282, 291, 292, 294], "ζ = 1/4*": [21, 28, 38, 41, 43, 46, 55, 60, 61, 62, 63, 68, 71, 75, 76, 84, 84, 90, 90, 90, 96, 98, 103, 105, 210, 217, 218, 226, 227, 235, 236, 238, 285, 286, 292, 294], "ζ = 1/2": [43, 43, 46, 46, 52, 52, 55, 55, 58, 58, 61, 61, 69, 69, 74, 74, 90, 90, 93, 93, 101, 101, 108, 108, 209, 209, 215, 215, 226, 226, 226, 226, 289, 289, 292, 292]}, "(0, 0, ζ)": {"ζ = 0": [0, 0, 0, 27, 28, 39, 44, 47, 48, 49, 50, 58, 62, 62, 65, 68, 72, 75, 88, 98, 100, 110, 115, 122, 192, 193, 229, 230, 232, 238, 241, 244, 291, 292, 294, 294], "ζ = 1/4*": [8, 14, 16, 26, 31, 33, 44, 47, 51, 51, 52, 61, 61, 63, 64, 68, 69, 74, 87, 92, 105, 110, 117, 121, 193, 193, 229, 230, 233, 236, 242, 244, 291, 292, 294, 294], "ζ = 1/2": [17, 17, 22, 22, 32, 32, 46, 46, 52, 52, 59, 59, 61, 61, 66, 66, 69, 69, 87, 87, 109, 109, 119, 119, 193, 193, 229, 229, 234, 234, 244, 244, 293, 293, 293, 293]}}, "density_of_states": {"bin_width_cm-1": 20, "percent_of_modes": [2, 6, 19, 19, 12, 9, 0, 0, 0, 1, 7, 13, 2, 0, 11]}, "mean_frequency_cm-1": 127, "mean_frequency_by_element_cm-1": {"Bi": 74, "S": 233, "I": 73}, "debye_temperature_of_the_mean_frequency_K": 243, "widest_gap_cm-1": 70, "branch_groups": [{"branches": 24, "range_cm-1": [0, 122], "kinetic_energy_percent": {"I": 50, "Bi": 47}}, {"branches": 8, "range_cm-1": [192, 248], "kinetic_energy_percent": {"S": 94}}, {"branches": 4, "range_cm-1": [282, 299], "kinetic_energy_percent": {"S": 93}}], "zero_point_energy_meV_per_atom": 23.6, "vibrational_free_energy_meV_per_atom": {"50 K": 22, "100 K": 14, "200 K": -16, "298 K": -56, "600 K": -224, "1000 K": -507}, "vibrational_entropy_J_per_K_mol_atoms": {"50 K": 9.7, "100 K": 20.5, "200 K": 35.0, "298 K": 44.3, "600 K": 61.3, "1000 K": 73.9}, "isochoric_heat_capacity_J_per_K_mol_atoms": {"50 K": 12.5, "100 K": 18.5, "200 K": 22.7, "298 K": 23.9, "600 K": 24.7, "1000 K": 24.8}, "isochoric_specific_heat_at_298_K_J_per_g_K": 0.195, "mean_on_site_force_constant_N_per_m": {"Bi": 101, "S": 109, "I": 45}, "rms_displacement_along_one_axis_at_298_K_Å": null, "rms_displacement_along_one_axis_at_0_K_Å": null, "rms_displacement_by_axis_at_298_K_Å": null}, "measured": ["The measured standard entropy is 46.3 ± 1.6 J/(K·mol of atoms), at 298 K, by electromotive force measurements (Qurbanov et al., Condensed Matter and Interphases, 2026).", "The measured highest Raman-active phonon that isn't an LO mode is 284 cm⁻¹, by Raman scattering, on a film (Caño et al., Small, 2025).", "A measured entropy includes any share of the spins and of the conduction electrons, and what expansion adds, which a value at a fixed volume leaves out.", "A measured frequency includes anharmonicity, which a harmonic one leaves out, and a mode that the measurement doesn't see can lie higher.", "Measured on BiSI (Pnma): highest zone-centre phonon 284 cm⁻¹ (film, Raman).", "Measured on BiSI (orthorhombic paraelectric, Pnma): highest zone-centre phonon 285 cm⁻¹ (film, Raman).", "Measured: standard entropy 151.1 J/(mol K) (298 K, from decomposition pressure functions).", "Measured: standard entropy 46.27 J/(K·mol of atoms) (powder, 298 K, EMF of concentration cells)."], "ground_state": {"method": "r²SCAN+rVV10", "program": "dft", "energy_above_hull_meV_per_atom": 0, "magnetic_order": "none"}, "notes_on_the_results": {"notes": ["No mode is imaginary at the wavevectors that were calculated. Between them the interpolation dips to 7i cm⁻¹ in a few modes, which is probably its own error. Calculated directly at q = (0, 1/8, 0), where it gave 7i, the lowest mode is 12 cm⁻¹.", "The zone's boundary is listed only where a wave doubles the cell. The softest mode there has 60% of its kinetic energy on Bi and 32% on I, and moves the atoms mostly along c.", "The displacements are unsettled and may be far off, and the sums at 50 to 200 K are less sure than the rest, since they rest on the longest waves, which the interpolation makes too soft.", "The remaining notes are on the crystal's structure and ground state.", "Only estimates put some other structures of this formula higher, so one may still be lower. They rest partly on a stored DFT result in the DFT code's r²SCAN, shifted by a fit to the scale of the DFT code's r²SCAN+rVV10, and partly on a structure that a learned potential relaxed, and DFT didn't."]}, "run_times": {"this_property": ["r²SCAN+rVV10 single point, 2 runs (12 atoms): 25 s (96 k-points) and 26 s (64 k-points) on 4 vCPUs (AMD EPYC).", "r²SCAN+rVV10 single point, 55 runs: from 12 s (12 atoms, 64 k-points) to 5.8 min (96 atoms, 12 k-points) on 16 vCPUs, summing to 44 min.", "r²SCAN DFPT permittivity and Born charges with their ground state (12 atoms, 40 k-points, further k-points of its own for the field's response): 77 s on 16 vCPUs (AMD EPYC).", "phonopy, phonon spectrum and thermal properties from given force constants (12 atoms): 4 s on 4 vCPUs (Intel Xeon).", "phonopy, phonon density of states from given force constants (12 atoms): 2 s on 4 vCPUs (Intel Xeon).", "phonopy, phonon dispersion from given force constants (12 atoms): 1 s on 4 vCPUs (Intel Xeon).", "Together these used 12 vCPU-hours."]}}